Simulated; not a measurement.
{"formula": "Cd2P3Cl", "space_group": "C2/c", "property": "lattice thermal conductivity", "of": {"temperature_K": 300}, "method": {"name": "the phonons' Boltzmann equation with three-phonon, four-phonon and isotope scattering, and wave-like tunnelling between branches, on forces from r²SCAN", "program": "The DFT code, phono3py 4.13 and FourPhonon 1.3, with our own scripts for the force constants", "known_error": "In our test of r²SCAN near 300 K on 44 crystals that are bonded in three dimensions, it lay typically 13% above single crystals' measured values and 50% above polycrystals', and one in ten was off by a factor of 2."}, "notes": ["The conductivity is a mean over directions, for the perfect lattice as it is at 0 K, whether or not that survives to this temperature.", "The force constants were fitted to the forces in 118 randomly displaced supercells, with Born charges found by perturbation theory with r²SCAN.", "The strongest bonds set the cubic forces' share, which says little of a loosely held atom.", "The carriers' medians are weighted by the heat that each mode carries, and that of the free path needn't be the product of the other two. These medians follow whichever modes still carry the heat, so more scattering can raise them.", "Branches are counted from the lowest at each wavevector.", "The phonons' mesh has 686 wavevectors, and a listed mode's share of the heat is that of all its equivalent wavevectors together. The modes nearest Γ also stand for the longer waves that the mesh misses, so their shares, and those of the lowest frequencies, depend on the mesh. The four-phonon rates are sampled at random, so the lifetime and share of a mode that is scattered mostly that way can be far off.", "Tunnelling between branches is in the conductivity, and is left out of the shares of the heat and of the medians.", "Wavevectors q are in the reciprocal axes of the conventional cell.", "The remaining notes are on the crystal's structure and ground state.", "The gap in r²SCAN is typically 20 to 30% too narrow, by our tests."], "values": {"conductivity_W_per_m_K": 1.8, "conductivity_by_axis_W_per_m_K": {"a": 2.0, "b": 1.4, "c": 2.2}, "principal_conductivities_W_per_m_K": [1.4, 1.7, 2.3], "isotopically_pure_conductivity_W_per_m_K": 1.8, "conductivity_in_100_nm_grains_W_per_m_K": 1.3, "conductivity_by_axis_within_one_100_nm_grain_W_per_m_K": {"a": 1.3, "b": 0.98, "c": 1.6}, "frequency_below_which_heat_is_carried_in_100_nm_grains_cm-1": {"50%": 47, "90%": 232}, "percent_of_heat_by_the_lowest_three_branches_in_100_nm_grains": 51, "lattice_thermal_diffusivity_mm2_per_s": 1.1, "isochoric_heat_capacity_MJ_per_m3_K": 1.64, "heat_carriers": {"median_free_path_nm": 27, "median_speed_km_per_s": 1.9, "median_lifetime_ps": 13, "percent_of_heat_capacity_that_carries_half_the_heat": 0.68}, "frequency_below_which_heat_is_carried_cm-1": {"50%": 35, "90%": 161}, "percent_of_heat_by_frequency_cm-1": {"0 to 50": 66, "50 to 100": 15, "100 to 150": 8, "150 to 200": 2, "200 to 250": 3, "250 to 300": 3, "over 300": 3}, "percent_of_heat_by_branch": {"1": 28, "2": 22, "3": 15, "4": 7, "5": 1, "6": 1, "7 to 36": 26}, "modes_that_carry_the_most_heat": [{"branch": 1, "at": "q = (1/7, 0, 0)", "equivalent_wavevectors": 2, "frequency_cm-1": 14, "speed_km_per_s": 2.2, "lifetime_ps": 190, "percent_of_heat": 4.5}, {"branch": 3, "at": "q = (0, 0, 1/7)", "equivalent_wavevectors": 2, "frequency_cm-1": 27, "speed_km_per_s": 4.1, "lifetime_ps": 34, "percent_of_heat": 3.0}, {"branch": 1, "at": "q = (1/7, 1/7, 0)", "equivalent_wavevectors": 4, "frequency_cm-1": 15, "speed_km_per_s": 1.8, "lifetime_ps": 100, "percent_of_heat": 2.7}, {"branch": 1, "at": "q = (1/7, 1/7, −1/7)", "equivalent_wavevectors": 4, "frequency_cm-1": 20, "speed_km_per_s": 2.4, "lifetime_ps": 55, "percent_of_heat": 2.5}, {"branch": 2, "at": "q = (1/7, 1/7, 0)", "equivalent_wavevectors": 4, "frequency_cm-1": 18, "speed_km_per_s": 2.1, "lifetime_ps": 66, "percent_of_heat": 2.5}, {"branch": 1, "at": "q = (0, 0, 1/7)", "equivalent_wavevectors": 2, "frequency_cm-1": 14, "speed_km_per_s": 2.1, "lifetime_ps": 94, "percent_of_heat": 2.3}, {"branch": 3, "at": "q = (0, 1/7, 0)", "equivalent_wavevectors": 2, "frequency_cm-1": 21, "speed_km_per_s": 3.9, "lifetime_ps": 36, "percent_of_heat": 2.3}, {"branch": 1, "at": "q = (0, 1/7, 0)", "equivalent_wavevectors": 2, "frequency_cm-1": 12, "speed_km_per_s": 2.2, "lifetime_ps": 110, "percent_of_heat": 2.1}], "heat_capacity_weighted_anharmonic_linewidth_percent_of_frequency": 3.2, "cubic_forces_at_classical_thermal_displacements_percent_of_harmonic": 17, "four_phonon_percent_of_heat_carrying_phonons_scattering": 23, "tunnelling_percent_of_conductivity": 6}, "structure": {"cell": {"a": 8.027, "b": 9.055, "c": 7.6, "beta": 100.57}, "sites": [["Cd", "8f", 0.2433, 0.1513, 0.2867], ["P", "4e", 0, 0.8038, 0.25], ["P", "8f", 0.1159, 0.0463, 0.9653], ["Cl", "4e", 0, 0.3634, 0.25]], "relaxed_in": "r²SCAN", "starting_structure": "a measured one from the Crystallography Open Database"}, "ground_state": {"method": "r²SCAN", "program": "dft", "energy_above_hull_meV_per_atom": 2, "magnetic_order": "none"}, "notes_on_the_results": {"notes": ["The direction of the lowest principal value lies along b.", "The conductivity would be 40% higher without four-phonon scattering, and unchanged in the relaxation-time approximation.", "Our own correction for the longest sound waves, which phono3py's mesh samples poorly, gives 14% of the conductivity.", "The grains' walls are taken to scatter every phonon. The conductivity in grains includes 0.11 W/(m K) of tunnelling, which was calculated again with the walls' scattering added to the modes' widths. The values by axis within one grain include tunnelling.", "Tunnelling isn't calculated again for the mean values without four-phonon scattering and with one isotope of each element, but is held at 0.11 W/(m K).", "By the fitted force constants, the lowest optical mode at Γ is 38 cm⁻¹, with 92% of its kinetic energy on Cd; and the lowest mode of the waves that double the cell, at the zone-boundary point q = (1, 0, 0), is 28 cm⁻¹, with 89% of its kinetic energy on Cd. Under 40 cm⁻¹ the fit can be off by tens of cm⁻¹, and can hide a weak instability. A mode can be low because its atoms are heavy, so these shares needn't show which atom is held most loosely.", "A separate calculation of its harmonic spectrum, by frozen waves, found no imaginary mode at its own wavevectors.", "The remaining notes are on the crystal's structure and ground state.", "The crystal's relaxation began in space group Cc with 12 atoms in the primitive cell, and ended within 0.03 Å of the higher symmetry of space group C2/c."]}, "run_times": {"this_property": ["Drawing of randomly displaced supercells: 1 s on 4 vCPUs (AMD EPYC).", "r²SCAN single point, 102 runs: from 7 s (36 atoms, 12 k-points) to 25 s (60 atoms, 12 k-points) on 16 vCPUs (AMD EPYC), summing to 22 min.", "r²SCAN single point, 20 runs: from 24 s (48 atoms, 4 k-points) to 31 s (36 atoms, 9 k-points) on 4 vCPUs (AMD EPYC), summing to 9.2 min.", "r²SCAN DFPT permittivity and Born charges with their ground state (12 atoms, 60 k-points, further k-points of its own for the field's response): 45 s on 16 vCPUs (AMD EPYC).", "phono3py and FourPhonon, phonon Boltzmann transport with three-phonon scattering and randomly sampled four-phonon processes, after a fit of force constants to given forces (12 atoms, 686 three-phonon q-points): 6.8 min on 16 vCPUs (AMD EPYC).", "Together these used 8.4 vCPU-hours."]}}